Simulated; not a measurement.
{"formula": "CrTiTaO6", "space_group": "P4_2nm", "property": "relaxed structure and formation energy", "method": {"name": "r²SCAN+U (U = 1 eV on Cr and 1.4 eV on Ti)", "program": "dft", "known_error": "On oxides and halides with a U in our tests, it missed measured formation enthalpies by 0.03 eV per atom and volumes by 1% on average. Its competing phases and elements may have used any of our builds. Put on one zero, their energies agreed within 0.13 meV per atom in nine of ten, but about one magnetic run in fifty ended in another state."}, "notes": ["A learned potential took the relaxation's first steps, and DFT finished it. No distortion of lower symmetry was looked for, except any that an order of spins or orbitals brings, so the crystal may be unstable against one.", "The values with spin–orbit coupling rest on a further run, with no atom moved and the spins started along c. All the others leave it out.", "The hull is built from a list of measured and predicted phases of these elements, in the same method. Most of those were relaxed by a learned potential and then loosely by DFT, which in a few left the potential's cell as it was.", "The energies of the metals with a U, and of O₂, F₂ and Cl₂, each have a shift that is fitted to measured formation enthalpies.", "A label such as O1 counts that element's sites, in the structure's order.", "The formation energy is relative to Cr's fitted energy, Ti's fitted energy, bcc Ta and O₂'s fitted energy.", "Our list of phases has no other structure of this formula, so none was compared.", "The relaxed crystal is itself among the listed phases, one from the Materials Project.", "Its gap is called direct or indirect in the zone of the magnetic cell, which is twice as large as the crystal's primitive cell and folds its bands.", "In our tests on oxides, the gap in r²SCAN with a U missed measured ones by 0.5 eV on average, and was about as often too wide as too narrow.", "r²SCAN+U can choose the wrong magnetic order, or give one to a crystal that really has none."], "values": {"formation_energy_eV_per_atom": -3.018, "energy_above_hull_meV_per_atom": 0, "band_gap_eV": 2.28, "gap_is_direct": false, "least_direct_gap_eV": 2.37, "density_g_per_cm3": 6.48, "volume_Å3_per_atom": 10.73, "magnetic_order": "antiferromagnetic", "kind_of_order_is_decided_in_this_method": true, "net_moment_μB_per_formula_unit": 0.0, "formation_energy_with_spin_orbit_eV_per_atom": -3.016, "band_gap_with_spin_orbit_eV": 2.28, "dimensions_of_bonding": 3, "is_polar": true, "nearest_neighbours_Å": {"Ti–O": 1.94, "Ta–O": 1.97, "Cr–O": 1.98}, "neighbours": {"Cr": "6 O (2 at 1.98 and 4 at 2.00 Å) [CrO₆ octahedron, angles 80 to 99°]", "Ti": "6 O (2 at 1.94, 2 at 1.97 and 2 at 1.98 Å) [TiO₆ octahedron, angles 80 to 99°]", "Ta": "6 O (2 at 1.97, 2 at 1.98 and 2 at 2.00 Å) [TaO₆ octahedron, angles 80 to 99°]", "O1": "1 Ta at 1.98 Å, 1 Ti at 1.98 Å and 1 Cr at 2.00 Å", "O2": "1 Ti at 1.94 Å, 1 Cr at 1.98 Å and 1 Ta at 2.00 Å", "O3": "1 Ta at 1.97 Å, 1 Ti at 1.97 Å and 1 Cr at 2.00 Å"}, "shortest_distances_of_other_pairs_Å": {"Cr–Ti": 2.98, "Cr–Ta": 3.0, "Ti–Ta": 3.02}, "lowest_mixture_of_other_formulas": [{"formula": "CrTaO4", "space_group": "I4_1md", "share_of_atoms": 0.667, "formation_energy_eV_per_atom": -2.875, "structure_is_from": "the Materials Project"}, {"formula": "TiO2", "space_group": "I4_1/amd", "share_of_atoms": 0.333, "formation_energy_eV_per_atom": -3.301, "structure_is_from": "the Materials Project"}], "energy_above_that_mixture_meV_per_atom": -1}, "structure": {"cell": {"a": 4.631, "c": 9.005}, "sites": [["Cr", "2a", 0, 0, 0], ["Ti", "2a", 0, 0, 0.3313], ["Ta", "2a", 0, 0, 0.667], ["O", "4c", 0.1951, 0.1951, 0.4992], ["O", "4c", 0.1949, 0.1949, 0.1687], ["O", "4c", 0.1985, 0.1985, 0.8316]], "relaxed_in": "r²SCAN+U (U = 1 eV on Cr and 1.4 eV on Ti)", "before_relaxation": {"source": "a calculated one from the Materials Project", "space_group": "P4_2nm", "cell": {"a": 4.691, "c": 9.08}, "sites": [["Cr", "2a", 0, 0, 0], ["Ti", "2a", 0, 0, 0.331], ["Ta", "2a", 0, 0, 0.6669], ["O", "4c", 0.1936, 0.1936, 0.4987], ["O", "4c", 0.1956, 0.1956, 0.1701], ["O", "4c", 0.199, 0.199, 0.8302]]}}, "notes_on_the_results": {"notes": ["Through its 6 O, Cr shares edges with 1 Ti and 1 Ta, and corners with 4 Ti and 4 Ta. Through its 6 O, Ti shares edges with 1 Cr and 1 Ta, and corners with 4 Cr and 4 Ta. Through its 6 O, Ta shares edges with 1 Cr and 1 Ti, and corners with 4 Cr and 4 Ti.", "The TiO₂ in the mixture lies 8 meV per atom below its usual form, which is in space group P4_2/mnm (COD 9001681).", "Occupations of the d shells' natural orbitals, out of 1 for each spin, with U = 1 eV on Cr and 1.4 eV on Ti: Cr, majority 0.98 × 2, 0.97, 0.31, 0.29 and minority 0.24, 0.23, 0.09 × 2, 0.07; Ti, 0.30, 0.29, 0.17, 0.16, 0.13 in both spins."]}, "run_times": {"relaxation_and_ground_state": ["r²SCAN+U single point, 7 runs: from 10 s (18 atoms, 75 k-points, light settings) to 35 s (36 atoms, 32 k-points, spin-polarised, light settings) on 4 vCPUs, summing to 2.4 min.", "r²SCAN+U single point, 6 runs (spin-polarised): from 9 s (18 atoms, 192 k-points) to 36 s (36 atoms, 96 k-points) on 16 vCPUs, summing to 2.2 min.", "r²SCAN+U relaxation (18 atoms, 75 k-points, spin-polarised, 6 steps): 78 s on 4 vCPUs (AMD EPYC 7R43).", "r²SCAN+U single point with band energies, 3 runs (36 atoms, spin-polarised): from 28 s (24 k-points, bands at 15 k-points) to 91 s (96 k-points, bands at 71 k-points) on 16 vCPUs, summing to 3.3 min.", "r²SCAN+U+SOC single point with band energies (36 atoms, 24 k-points, bands at 15 k-points): 20 s on one H100 GPU.", "Together these used 1.7 vCPU-hours and 20 s of an H100."]}}